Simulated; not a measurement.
{"formula": "C3H18N9O8Ta", "space_group": "Pc", "property": "Bader charges", "method": {"name": "r²SCAN+rVV10, with Bader's analysis of the density", "program": "our DFT code", "known_error": "In our tests on over 100 crystals, our DFT code's and VASP's mean charges of an element differed by 0.01 e in the median, and by about 0.3 e at most, in perchlorates, where our DFT code's match a calculation with all the electrons."}, "notes": ["Sites are numbered by element in the order of the structure's list, and are given only where an element's atoms differ by 0.05 e or more.", "A Bader charge is not an oxidation state: in a salt it's usually smaller, and in an alloy it also counts how the atoms share the space.", "Our own script averages the atoms' charges, and gives any maximum of the density on a bond between two like atoms of a non-metal or metalloid to those atoms.", "The values leave out spin–orbit coupling.", "The remaining notes are on the crystal's structure and ground state.", "In a crystal of molecules, the gap in r²SCAN+rVV10 was typically 35 to 45% narrower than by G₀W₀ in our tests."], "values": {"mean_charges_e": {"Ta": 2.92, "C": 1.84, "O": -0.68, "N": -1.33, "H": 0.5}, "charges_of_unlike_sites_e": {"N1": -1.34, "N2": -1.33, "N3": -1.33, "N4": -1.34, "N5": -1.3, "N6": -1.35, "N7": -1.37, "N8": -1.29, "N9": -1.35, "H1": 0.5, "H2": 0.51, "H3": 0.5, "H4": 0.49, "H5": 0.51, "H6": 0.49, "H7": 0.51, "H8": 0.51, "H9": 0.51, "H10": 0.52, "H11": 0.5, "H12": 0.46, "H13": 0.5, "H14": 0.5, "H15": 0.45, "H16": 0.5, "H17": 0.48, "H18": 0.53}, "mean_basin_volumes_Å3": {"Ta": 8.9, "C": 4.6, "O": 14.1, "N": 17.6, "H": 2.7}}, "structure": {"cell": {"a": 8.418, "b": 10.256, "c": 10.824, "beta": 127.09}, "sites": [["Ta", "2a", -0.0032, 0.2475, 0.0023], ["C", "2a", 0.0767, 0.2199, 0.4911], ["C", "2a", 0.5716, 0.056, 0.0913], ["C", "2a", 0.5815, 0.4048, 0.4684], ["O", "2a", -0.0037, 0.3593, 0.1575], ["O", "2a", 0.0213, 0.1439, 0.8552], ["O", "2a", 0.0751, 0.0907, 0.1402], ["O", "2a", 0.1065, 0.2778, 0.8837], ["O", "2a", 0.0958, 0.4247, 0.0985], ["O", "2a", 0.2544, 0.166, 0.1867], ["O", "2a", 0.71, 0.1959, 0.8907], ["O", "2a", 0.7244, 0.3163, 0.8216], ["N", "2a", 0.04, 0.342, 0.4398], ["N", "2a", 0.0973, 0.1883, 0.6195], ["N", "2a", 0.0949, 0.1272, 0.4142], ["N", "2a", 0.4851, 0.1608, 0.0026], ["N", "2a", 0.4728, 0.3107, 0.4703], ["N", "2a", 0.507, 0.4716, 0.3389], ["N", "2a", 0.526, 0.0153, 0.1827], ["N", "2a", 0.7037, 0.0117, 0.5857], ["N", "2a", 0.7627, 0.4309, 0.5958], ["H", "2a", 0.0469, 0.3641, 0.3515], ["H", "2a", 0.0369, 0.4159, 0.5011], ["H", "2a", 0.0716, 0.1438, 0.3118], ["H", "2a", 0.082, 0.2548, 0.6807], ["H", "2a", 0.1073, 0.0925, 0.6481], ["H", "2a", 0.1148, 0.0327, 0.4476], ["H", "2a", 0.3728, 0.2605, 0.3705], ["H", "2a", 0.3642, 0.2038, 0.9855], ["H", "2a", 0.3606, 0.4582, 0.2482], ["H", "2a", 0.4273, 0.068, 0.189], ["H", "2a", 0.5362, 0.1943, 0.9441], ["H", "2a", 0.5338, 0.2664, 0.5731], ["H", "2a", 0.5885, 0.457, 0.8352], ["H", "2a", 0.591, 0.0667, 0.7486], ["H", "2a", 0.7474, 0.0269, 0.025], ["H", "2a", 0.8044, 0.0715, 0.6755], ["H", "2a", 0.8192, 0.375, 0.6908], ["H", "2a", 0.8351, 0.484, 0.1074]], "relaxed_in": "r²SCAN+rVV10", "starting_structure": "a measured one from the Crystallography Open Database"}, "ground_state": {"method": "r²SCAN+rVV10", "program": "our DFT code", "energy_above_hull_meV_per_atom": 324, "magnetic_order": "none"}, "notes_on_the_results": {"notes": ["The basins leave out 8% of the cell, where the density is under 0.001 electrons per bohr³."]}, "run_times": {"this_property": ["Our DFT code, r²SCAN+rVV10 single point with Bader charges (78 atoms, 60 k-points): 60 s on 16 vCPUs (Intel Xeon)."]}}